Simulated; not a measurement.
{"formula": "Rh6Ge2Si", "space_group": "P-62m", "property": "plasma frequency and Fermi velocity", "method": {"name": "r²SCAN", "program": "The DFT code and BoltzTraP2 26.3.1", "known_error": "In our tests on 28 metals, its plasma frequencies missed the measured ones by 13% in the median and were mostly too high, most of all in the magnets Fe and FeSn, at 1.7 and 2.6 times the measured."}, "notes": ["BoltzTraP2 interpolated the bands from 864 irreducible k-points. The sums over the Fermi surface are at 300 K, without spin–orbit coupling. The plasma frequency is Drude's, unscreened. All electrons are taken to have one mean free path λ, which isn't calculated. Correlations that make electrons heavier are left out."], "structure": {"cell": {"a": 6.255, "c": 3.725}, "sites": [["Rh", "3f", 0.2525, 0, 0], ["Rh", "3g", 0.6043, 0, 0.5], ["Ge", "2c", "1/3", "2/3", 0], ["Si", "1b", 0, 0, 0.5]], "relaxed_in": "r²SCAN", "starting_structure": "a calculated one from the Open Quantum Materials Database"}, "values": {"plasma_frequency_eV": 2.7, "rms_fermi_velocity_1e5_m_per_s": 2.18, "resistivity_times_mean_free_path_1e-16_ohm_m2": 16.5, "lowest_plasma_frequency_eV": 2.22, "highest_plasma_frequency_eV": 2.9, "resistivity_times_mean_free_path_along_best_axis_1e-16_ohm_m2": 14.0, "resistivity_times_mean_free_path_along_worst_axis_1e-16_ohm_m2": 26.1}, "ground_state": {"method": "r²SCAN", "program": "dft", "energy_above_hull_meV_per_atom": 71, "magnetic_order": "none"}, "notes_on_the_results": {"notes": ["The plasma frequency is 2.90 eV in the ab plane and 2.22 along c, with a root mean square of 2.70. On their own k-mesh, these sums have 0.82 states per eV and atom at the Fermi level.", "The resistivity times λ is 14.0 × 10⁻¹⁶ Ω m² in the ab plane and 26.1 along c, with a harmonic mean of 16.5."]}, "run_times": {"this_property": ["r²SCAN single point with band energies, 2 runs (9 atoms, 539 k-points): 21 s (bands at 70 k-points) and 36 s (bands at 160 k-points) on 4 vCPUs (AMD EPYC).", "r²SCAN single point with band energies, 5 runs (9 atoms, 539 k-points): from 18 s (bands at 351 k-points) to 27 s (bands at 864 k-points) on 16 vCPUs (AMD EPYC), summing to 1.7 min.", "BoltzTraP2, band interpolation and Boltzmann transport, 4 runs (9 atoms, 10 bands): from 4 s (70 irreducible k-points) to 9 s (864 irreducible k-points) on 4 vCPUs (AMD EPYC), summing to 22 s.", "Together these used 32 vCPU-minutes."]}}